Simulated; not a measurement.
{"title": "Selective deposition: binding and first reactions of BuSH [butanethiol] on 4H-SiC(0001), with one OH on each top Si atom", "notation": "A star marks what is bound to the surface.", "series": [{"series": "Selective deposition: BuSH [butanethiol] on each surface", "what_changes": "the surface"}, {"series": "Selective deposition: each inhibitor on 4H-SiC(0001), with one OH on each top Si atom", "what_changes": "the inhibitor"}], "method": {"slab": "The slab was cut from the bulk crystal, with 4 bilayers and an H-capped back. The lowest bilayer and its H are held. The best arrangements from annealing with the learned potential PET-MAD-S were at most 0.01 eV lower in DFT. For this record DFT relaxed all but the 36 held atoms of the slab's 132 (Si₄₈C₄₈H₂₄O₁₂), in a periodic cell of 10.65 by 10.65 Å at 120° (0.98 nm²) that is 32.5 Å high.", "dft": "Plane-wave PAW DFT, with a cutoff of 540 eV (around which the plane waves fade out), the Γ point alone, Gaussian smearing of 0.01 eV and a dipole correction. Each gas is one molecule in a box, at the same cutoff. Structures were converged on r²SCAN+rVV10's own forces, to 0.03 eV/Å unless a doubt says otherwise, by our optimiser, in which a learned potential only chooses the next point. Each energy is then a single point with a search for lower electronic states, magnetic ones included. The values in HSE06-D3(BJ), optB88-vdW, rev-vdW-DF2 and ωB97M-V are such single points on r²SCAN+rVV10's structures, and not those methods' own minima or saddles.", "search_for_poses": "Poses of the whole molecule were proposed by the learned potential PET-MAD-S 1.6.0 and another learned potential, from 240 starts and by brief heating. DFT relaxed 6 of the lowest. The bound state is the lowest that stayed whole, of those and of the reactions' own starts, and a lower one may exist.", "search_for_reactions": "The sorts of reaction were chosen by rule, from the molecule's groups and the face's sites. Each was searched with the potential PET-MAD (PET-MAD-S 1.6, learned from r²SCAN without spin), with D3(BJ) added, from many docked starts at a few sites of each kind and from the lowest poses, by climbing from half-made bonds and by driving them. A second search with a learned potential proposed further paths. DFT followed the likeliest paths of the likeliest sorts, going by their tops and by how firmly their products are held. A product is its own path's, and a lower one may lie at another site. A saddle has a negative curvature in DFT, and was followed down on both sides. No barrier was searched for between the gas, the bound state and a path's own start. A lower path, or another reaction altogether, may exist.", "warnings": "The optimiser's points go through the program's interface for dynamics, which can warn of a trajectory's energy whenever the search jumps to an unrelated structure. A real change of electronic state at a given structure shows against its single point, and is then listed as a doubt.", "states": "All of these are r²SCAN+rVV10's, unless a key names another method. An atom's number is its place in the cell, and a bonded neighbour is any atom within about 1.3 times the sum of the covalent radii, which at a saddle can be a mere contact. Energies count from the surface before the step, with any arriving gas far away. An imaginary wavenumber is from DFT's curvature along a direction that the optimiser's model gave, so its size is a lower limit. A slab's gap and edges are those of the whole thin slab at its k-points, surface states and underside included, so they aren't the material's own. Where a molecule has no bound empty level, its LUMO is a state of its box. The dipole is the whole cell's, and is positive where its positive end is on top. Lists of vibrations hold the other atoms still, and so can give a smaller imaginary one. Positions are those of the molecule and the atoms that hold it, with the vacuum along +z."}, "known_errors": ["This method's transition states missed our check against measurements: r²SCAN+rVV10 put 18 of 19, mostly of small molecules on silicon and metals, lower against the gas than experiments do, and was off by 0.38 eV on average (76% of their mean size, or 3.7 decades in a rate at 250 °C), and rev-vdW-DF2 by 0.30 eV (59%). A second check judged r²SCAN+rVV10's mean errors by pass marks that we fixed beforehand. Its measurements are mostly of small molecules, and its desorptions mostly of weakly bound ones, near 200 K. The 55 free-energy barriers to desorption from metals were 22% off, mostly too high, which passes, but is no better than guessing one value for all (rev-vdW-DF2 was 30% off, mostly too low, and misses). Without Au and Ag r²SCAN+rVV10's error is 32%, which would miss. The 31 on bare oxides and graphite were 18% off, which passes (rev-vdW-DF2 was 29% off, and misses). The 20 prefactors of desorption were 1.5 decades off, mostly too high, which only just passes, but is no better than guessing one value for all. The 16 free-energy barriers to a first reaction on metals were 26% off, mostly too low, which misses (rev-vdW-DF2 was 26% off, mostly too low, and misses). The 14 free-energy barriers to a layer's decomposition on metals were 51% off, mostly too high, which misses, and is no better than guessing one value for all (rev-vdW-DF2 was 50% off, and misses). The worst was four times too high, in a perfect layer that left its fragments no free site, and 3 more layers gave no value. The 10 chances that a precursor reacts at a collision were 4.2 decades off, too high in 8, which misses, and is no better than guessing one value for all (rev-vdW-DF2 was 4.0 decades off, too high in 8, and misses). About half of those references are our estimates from the dose that saturates a face, whereas the calculation is for its best site. The 12 chances that H₂ or CH₄ reacts at a collision with a metal were 1.6 decades off, too high in 12, which passes (rev-vdW-DF2 was 1.0 decades off, too high in 10, and passes). The 43 full layers' densities were 27% off, which misses. On metals the outcome was right for 42 of 43 molecules that react on heating, and 18 of 27 that leave whole, which misses. Another 5 of its slowest cases hadn't ended. No rate was checked for a precursor of Mo, Ru or Hf, on a native oxide, or for any precursor on a layer.", "In r²SCAN+rVV10, 39 bound states moved by 0.02 eV on average (1% of the binding), and by 0.2 eV at most. The tops of 34 fastest reactions moved by 0.11 eV (11% of the barrier): four were lower by 0.1 to 0.5 eV, and three were higher, the worst by 0.8 and 1.2 eV. Once a slower reaction's top fell by 0.5 eV, which made it the fastest. Both searches share their potentials and their rules for sites, so they can miss the same path.", "Outside the rates, energies are electronic ones, extrapolated to no smearing, with no zero-point, thermal or entropy terms and no spin–orbit coupling. They hold for this slab and coverage, and the slab's size wasn't varied for this case.", "The face is one ideal slab, without steps, defects or impurities other than any that its description names, and it carries one such molecule in each cell.", "These are calculated steps on ideal slabs, and no forecast of whether or where a film grows, even where the methods agree. A rule that we built on such steps called 22 of 50 published cases of selective deposition rightly (44%), where always saying “no selectivity” gets 25."], "doubts": ["The full, ordered layer is an idealised ending. It ends on a hexagonally stacked bilayer, which is one of this polytype's two sorts of terrace."], "binding": {"value": {"quantity": "adsorption energy, which is negative where it binds. With its sign turned it's the barrier to desorption, if none lies in the way of adsorption", "eV": {"r²SCAN+rVV10": -0.53, "HSE06-D3(BJ)": -0.54, "optB88-vdW": -0.64, "rev-vdW-DF2": -0.45, "ωB97M-V": -0.57}, "agreement": "The slab's 5 methods with dispersion agree on the sign, and span 0.19 eV, or 36% of r²SCAN+rVV10's value."}, "relaxed_poses_above_the_lowest_in_r²SCAN+rVV10_eV": "0.00, 0.01, 0.03, 0.03, 0.03, 0.04. These are the relaxations' own energies, before any search for a lower magnetic state.", "held_by": "1 hydrogen bond between its H and the face's O and 1 hydrogen bond between its S and the face's H", "shortest_distances_Å": {"its H to the face's O": 2.25, "its S to the face's H": 2.65}, "states": {"the surface alone": {"bonded_neighbours_Å": {"O109": "H110 0.97, Si85 1.65", "H116": "O115 0.97"}, "bader_charges_e": {"O109": -1.46, "H116": 0.63}, "gap_eV": {"r²SCAN+rVV10": 2.78, "HSE06-D3(BJ)": 3.37}, "band_edges_from_the_vacuum_eV": {"r²SCAN+rVV10": {"highest_filled": -5.78, "lowest_empty": -3.0}, "HSE06-D3(BJ)": {"highest_filled": -6.28, "lowest_empty": -2.91}}, "dipole_e_Å": -0.86}, "the free molecule": {"bonded_neighbours_Å": {"S137": "H147 1.34, C136 1.82", "H147": "S137 1.34"}, "bader_charges_e": {"S137": 0.0, "H147": -0.06}, "homo_lumo_gap_eV": {"r²SCAN+rVV10": 5.37, "HSE06-D3(BJ)": 5.76}}, "the bound molecule": {"bonded_neighbours_Å": {"O109": "H110 0.97, Si85 1.66", "H116": "O115 0.97", "S137": "H147 1.35, C136 1.82", "H147": "S137 1.35"}, "bader_charges_e": {"O109": -1.46, "H116": 0.63, "S137": -0.05, "H147": 0.0, "sum over the atoms from the gas": 0.02}, "gap_eV": {"r²SCAN+rVV10": 2.74, "HSE06-D3(BJ)": 3.37}, "dipole_e_Å": -0.92}}, "vibrations": {"method": "r²SCAN+rVV10, harmonic, with imaginary wavenumbers written as negative", "moving_atoms": "C4H10S", "zero_point_energy_less_the_reactants_eV": 0.04, "wavenumbers_per_cm": [3094, 3087, 3082, 3049, 3034, 3028, 3013, 3006, 2994, 2648, 1507, 1494, 1489, 1479, 1468, 1396, 1375, 1329, 1322, 1306, 1249, 1230, 1134, 1108, 1061, 1022, 960, 904, 864, 768, 738, 712, 394, 374, 334, 266, 166, 162, 142, 111, 76, 69, 50, 31, 25]}, "positions_Å": "Si85 -2.65 4.63 15.26; O109 -2.58 4.73 16.91; H110 -3.39 5.12 17.29; O115 0.18 3.00 16.92; H116 -0.56 2.66 17.45; C133 -0.96 8.51 20.16; C134 -0.20 7.19 20.10; C135 -1.13 5.98 20.05; C136 -0.38 4.66 19.97; S137 -1.45 3.19 19.89; H138 -1.65 8.60 19.31; H139 -1.56 8.57 21.07; H140 -0.28 9.36 20.13; H141 0.47 7.10 20.96; H142 0.44 7.17 19.21; H143 -1.78 5.97 20.93; H144 -1.80 6.08 19.19; H145 0.23 4.51 20.86; H146 0.29 4.65 19.11; H147 -2.14 3.58 18.80"}, "reactions": [{"sort": "condensation of its S–H with the face's O–H group", "equation": "OH* + BuSH → SBu* + H₂O", "reacting_bonds": {"where_the_path's_search_began": "in place of an OH bonded to one Si, with the molecule's hydrogen going straight to the OH", "bonds_to_form": ["H147–O113", "Si87–S137"], "bonds_to_break": ["S137–H147", "Si87–O113"]}, "outcome": "Two saddles were found on the path.", "doubts": ["Some of these results are doubtful; see the notes after them."], "values": [{"quantity": "barrier, from the bound molecule to the highest saddle", "eV": {"r²SCAN+rVV10": 3.19, "HSE06-D3(BJ)": 3.09, "optB88-vdW": 3.24, "rev-vdW-DF2": 3.06, "ωB97M-V": 3.44}, "agreement": "The slab's 5 methods with dispersion span 0.38 eV, or 12% of r²SCAN+rVV10's value."}, {"quantity": "energy of the highest saddle, from the reactants apart", "eV": {"r²SCAN+rVV10": 2.66, "HSE06-D3(BJ)": 2.55, "optB88-vdW": 2.6, "rev-vdW-DF2": 2.61, "ωB97M-V": 2.87}, "agreement": "The slab's 5 methods with dispersion agree on the sign, and span 0.32 eV, or 12% of r²SCAN+rVV10's value."}, {"quantity": "reaction energy with all the products on the surface, from the reactants apart", "eV": {"r²SCAN+rVV10": 0.51, "HSE06-D3(BJ)": 0.34, "optB88-vdW": 0.43, "rev-vdW-DF2": 0.53, "ωB97M-V": 0.54}, "agreement": "The slab's 5 methods with dispersion agree on the sign, and span 0.20 eV, or 39% of r²SCAN+rVV10's value."}, {"quantity": "reaction energy with the by-product in the gas, from the reactants apart", "eV": {"r²SCAN+rVV10": 0.86, "HSE06-D3(BJ)": 0.64, "optB88-vdW": 0.78, "rev-vdW-DF2": 0.81, "ωB97M-V": 0.84}, "agreement": "The slab's 5 methods with dispersion agree on the sign, and span 0.22 eV, or 26% of r²SCAN+rVV10's value."}, {"quantity": "desorption energy of the by-product, which includes the surface's relaxation afterwards, with no barrier searched for", "eV": {"r²SCAN+rVV10": 0.35, "HSE06-D3(BJ)": 0.3, "optB88-vdW": 0.34, "rev-vdW-DF2": 0.28, "ωB97M-V": 0.31}, "agreement": "The slab's 5 methods with dispersion agree on the sign, and span 0.07 eV, or 20% of r²SCAN+rVV10's value."}], "states": [{"state": "the path's start", "is": "a minimum", "energy_eV": 1.13, "lengths_Å": {"H147–O113": 0.99, "Si87–S137": 5.4, "S137–H147": 4.35, "Si87–O113": 1.79}, "bonded_neighbours_Å": {"Si87": "O113 1.79, C75 1.84, C80 1.85, C84 1.85", "O113": "H147 0.99, H114 1.02, Si87 1.79", "S137": "C136 1.84", "H147": "O113 0.99"}, "bader_charges_e": {"Si87": 2.99, "O113": -1.38, "S137": -0.62, "H147": 0.67, "sum over the atoms from the gas": 0.07}, "gap_eV": {"r²SCAN+rVV10": 1.67, "HSE06-D3(BJ)": 2.22}, "dipole_e_Å": -1.24}, {"state": "saddle 1", "is": "a saddle", "energy_eV": 2.64, "lengths_Å": {"H147–O113": 1.02, "Si87–S137": 2.75, "S137–H147": 3.13, "Si87–O113": 1.83}, "angles_deg": {"S137–H147–O113": 52, "Si87–O113–H147": 124, "H147–S137–Si87": 51, "O113–Si87–S137": 67}, "imaginary_wavenumber_per_cm": 88, "bonded_neighbours_Å": {"Si87": "O113 1.83, C80 1.92, C84 1.93, C75 1.97, S137 2.75", "O113": "H147 1.02, H114 1.03, Si87 1.83", "S137": "C136 1.82, Si87 2.75", "H147": "O113 1.02"}, "bader_charges_e": {"Si87": 2.78, "O113": -1.45, "S137": -0.54, "H147": 0.68}, "gap_eV": {"r²SCAN+rVV10": 2.49, "HSE06-D3(BJ)": 3.1}, "dipole_e_Å": -0.78}, {"state": "intermediate 1", "is": "a minimum", "energy_eV": 2.59, "lengths_Å": {"H147–O113": 1.01, "Si87–S137": 2.36, "S137–H147": 3.1, "Si87–O113": 1.93}}, {"state": "saddle 2", "is": "a saddle", "energy_eV": 2.66, "lengths_Å": {"H147–O113": 0.98, "Si87–S137": 2.26, "S137–H147": 3.22, "Si87–O113": 2.55}, "angles_deg": {"S137–H147–O113": 41, "Si87–O113–H147": 123, "H147–S137–Si87": 69, "O113–Si87–S137": 64}, "imaginary_wavenumber_per_cm": 42, "bonded_neighbours_Å": {"Si87": "C80 1.90, C84 1.92, C75 1.93, S137 2.26", "O113": "H114 0.98, H147 0.98", "S137": "C136 1.83, Si87 2.26", "H147": "O113 0.98"}, "bader_charges_e": {"Si87": 2.78, "O113": -1.32, "S137": -0.68, "H147": 0.65}, "gap_eV": {"r²SCAN+rVV10": 2.76, "HSE06-D3(BJ)": 3.35}, "dipole_e_Å": -0.65}, {"state": "the path's end", "is": "a minimum", "energy_eV": 0.51, "lengths_Å": {"H147–O113": 0.96, "Si87–S137": 2.18, "S137–H147": 4.67, "Si87–O113": 5.69}, "bonded_neighbours_Å": {"Si87": "C84 1.88, C80 1.88, C75 1.89, S137 2.18", "O113": "H147 0.96, H114 0.98", "S137": "C136 1.83, Si87 2.18", "H147": "O113 0.96"}, "bader_charges_e": {"Si87": 2.83, "O113": -1.19, "S137": -0.78, "H147": 0.56}, "gap_eV": {"r²SCAN+rVV10": 2.77, "HSE06-D3(BJ)": 3.37}, "dipole_e_Å": -0.7}, {"state": "the surface after the step", "is": "a minimum", "lengths_Å": {"Si87–S137": 2.18}, "bonded_neighbours_Å": {"Si87": "C84 1.88, C80 1.89, C75 1.89, S137 2.18", "S137": "C136 1.83, Si87 2.18"}, "bader_charges_e": {"Si87": 2.83, "S137": -0.78}, "gap_eV": {"r²SCAN+rVV10": 2.77, "HSE06-D3(BJ)": 3.36}, "band_edges_from_the_vacuum_eV": {"r²SCAN+rVV10": {"highest_filled": -5.53, "lowest_empty": -2.75}, "HSE06-D3(BJ)": {"highest_filled": -6.03, "lowest_empty": -2.66}}, "dipole_e_Å": -0.72}, {"state": "the leaving gas", "is": "a molecule of H₂O", "lengths_Å": {"H147–O113": 0.96}, "bonded_neighbours_Å": {"O113": "H114 0.96, H147 0.96", "H147": "O113 0.96"}, "bader_charges_e": {"O113": -1.13, "H147": 0.57}, "homo_lumo_gap_eV": {"r²SCAN+rVV10": 7.22, "HSE06-D3(BJ)": 7.97}}], "vibrations_at_its_top": {"method": "r²SCAN+rVV10, harmonic, with imaginary wavenumbers written as negative", "moving_atoms": "C4H13O3SSi", "zero_point_energy_less_the_reactants_eV": 0.15, "wavenumbers_per_cm": [3402, 3354, 3290, 3234, 3144, 3096, 3090, 3080, 3069, 3024, 3012, 3007, 2988, 1593, 1503, 1493, 1485, 1465, 1455, 1400, 1380, 1332, 1317, 1284, 1240, 1209, 1188, 1168, 1105, 1079, 1066, 1018, 979, 926, 919, 870, 817, 752, 719, 690, 665, 660, 658, 586, 540, 514, 497, 476, 463, 388, 347, 303, 292, 264, 251, 228, 208, 205, 187, 154, 129, 106, 78, 52, 25, -30]}, "positions_Å": {"saddle 2": "C75 -3.54 9.22 14.72; C80 -6.22 7.68 14.76; C84 -6.21 10.75 14.77; Si87 -5.32 9.20 15.46; O113 -7.06 9.29 17.33; H114 -7.63 8.51 17.51; C133 -2.63 6.31 20.89; C134 -3.69 6.66 19.86; C135 -4.28 8.05 20.08; C136 -5.34 8.46 19.06; S137 -4.51 9.12 17.57; H138 -1.79 7.02 20.85; H139 -3.04 6.34 21.90; H140 -2.22 5.31 20.72; H141 -4.49 5.92 19.88; H142 -3.25 6.60 18.86; H143 -4.76 8.07 21.07; H144 -3.49 8.80 20.12; H145 -5.98 9.26 19.45; H146 -5.96 7.62 18.77; H147 -7.58 10.10 17.53", "the surface after the step": "C75 -3.54 9.21 14.70; C80 -6.21 7.70 14.69; C84 -6.22 10.78 14.70; Si87 -5.33 9.24 15.33; C133 -5.36 7.01 21.52; C134 -5.71 7.50 20.13; C135 -5.78 9.02 20.04; C136 -6.24 9.55 18.69; S137 -4.92 9.21 17.47; H138 -4.38 7.40 21.84; H139 -6.10 7.33 22.26; H140 -5.30 5.92 21.56; H141 -6.68 7.09 19.82; H142 -4.98 7.13 19.41; H143 -6.50 9.39 20.78; H144 -4.81 9.45 20.32; H145 -6.40 10.62 18.70; H146 -7.14 9.05 18.36"}, "notes_on_the_results": {"doubts": ["The path's start lies 1.13 eV above the reactants apart. No path up to it was converged, so a higher saddle may lie there.", "At the path's start S137–H147 parted already. No saddle was located for that, and one may lie higher."]}}], "rates": {"about": "Rates are by transition-state theory, from each named method's energies on r²SCAN+rVV10's structures, with a value for each temperature. The spread is the range of the methods' logarithms. rev-vdW-DF2 and optB88-vdW are close kin, so their agreement shows little. Gases are ideal, with their translation, rigid rotation, symmetry number and spin. Calculated vibrations are r²SCAN+rVV10's harmonic ones, of the whole molecule and of the surface's light atoms that it engages. A small imaginary one counts as real, and any under 50 cm⁻¹ is raised to that. Every site is taken to cover 0.2 nm², to match the calculated one, to ignore its neighbours and to trap each molecule that strikes it while it's empty. Desorption follows from that by detailed balance. “At once” marks a constant over kT/h, about 10¹³ s⁻¹, where this theory fails and no spread is given. A reaction's rate is how fast an unreacted site is converted for good, if that were its only reaction. A product can fall back until its by-product leaves, or until a further step uses it up, which is assumed to take a second. Only the time that a site spends unreacted is counted, so a rate can exceed that step's. The rate includes the wait for a molecule, so it can't exceed the collisions, and methods that all reach that limit may still differ on the barrier. Tunnelling, other conformers and a weakly bound molecule's free gliding are left out, so the spread isn't the whole error. These are single steps on an ideal face, and not rates of growth.", "celsius": [150, 250, 350, 450], "gas_pressure_Pa": 10, "log10_collisions_with_a_site_per_second": [4.4, 4.4, 4.3, 4.3], "the_whole_molecule": {"vibrations": "calculated", "entropy_of_adsorption_J_per_mol_K_at_250_C_and_1_bar": -171, "desorption": {"log10_rate_constant_per_second": {"r²SCAN+rVV10": [12.1, "at once", "at once", "at once"], "rev-vdW-DF2": ["at once", "at once", "at once", "at once"], "optB88-vdW": [10.8, 12.1, 12.9, "at once"], "HSE06-D3(BJ)": [12.0, 13.0, "at once", "at once"], "ωB97M-V": [11.7, 12.8, "at once", "at once"]}}, "log10_share_of_sites_taken_if_it_did_not_react": {"r²SCAN+rVV10": [-7.7, -8.7, -9.4, -9.8], "rev-vdW-DF2": [-8.6, -9.4, -10.0, -10.4], "optB88-vdW": [-6.4, -7.7, -8.5, -9.1], "HSE06-D3(BJ)": [-7.6, -8.6, -9.3, -9.8], "ωB97M-V": [-7.3, -8.4, -9.1, -9.6], "spread": [2.2, 1.7, 1.5, 1.3]}}, "reactions": [{"equation": "OH* + BuSH → SBu* + H₂O", "vibrations": "calculated", "over_its_transition_state_from_the_bound_molecule": {"log10_prefactor_per_second_at_250_C": 10.5, "arrhenius_activation_energy_eV_at_250_C": {"r²SCAN+rVV10": 3.25, "rev-vdW-DF2": 3.11, "optB88-vdW": 3.29, "HSE06-D3(BJ)": 3.15, "ωB97M-V": 3.49}, "log10_rate_constant_per_second": {"r²SCAN+rVV10": [-28.2, -20.8, -15.8, -12.2], "rev-vdW-DF2": [-26.6, -19.5, -14.7, -11.2], "optB88-vdW": [-28.7, -21.2, -16.1, -12.5], "HSE06-D3(BJ)": [-27.0, -19.8, -14.9, -11.4], "ωB97M-V": [-31.1, -23.2, -17.8, -13.9], "spread": [4.5, 3.7, 3.1, 2.7]}}, "log10_reverse_rate_constant_per_second": {"r²SCAN+rVV10": [-14.6, -9.8, -6.5, -4.1], "rev-vdW-DF2": [-13.8, -9.1, -5.9, -3.6], "optB88-vdW": [-14.9, -10.0, -6.6, -4.2], "HSE06-D3(BJ)": [-15.4, -10.4, -7.0, -4.5], "ωB97M-V": [-16.9, -11.6, -8.0, -5.4], "spread": [3.1, 2.5, 2.1, 1.8]}, "desorption_of_its_by_product": {"log10_rate_constant_per_second": {"r²SCAN+rVV10": [12.8, "at once", "at once", "at once"], "rev-vdW-DF2": ["at once", "at once", "at once", "at once"], "optB88-vdW": [12.9, "at once", "at once", "at once"], "HSE06-D3(BJ)": ["at once", "at once", "at once", "at once"], "ωB97M-V": ["at once", "at once", "at once", "at once"]}}, "log10_chance_that_a_colliding_molecule_reacts_before_it_leaves": {"r²SCAN+rVV10": [-40.3, -33.9, -29.5, -26.3], "rev-vdW-DF2": [-39.6, -33.3, -29.0, -25.9], "optB88-vdW": [-39.6, -33.3, -29.0, -25.9], "HSE06-D3(BJ)": [-39.0, -32.8, -28.6, -25.5], "ωB97M-V": [-42.8, -35.9, -31.2, -27.8], "spread": [3.8, 3.1, 2.6, 2.3]}, "log10_rate_per_site_per_second": {"r²SCAN+rVV10": [-35.9, -29.5, -25.2, -22.0], "rev-vdW-DF2": [-35.2, -29.0, -24.7, -21.6], "optB88-vdW": [-35.2, -28.9, -24.7, -21.6], "HSE06-D3(BJ)": [-34.6, -28.4, -24.3, -21.2], "ωB97M-V": [-38.4, -31.5, -26.9, -23.5], "spread": [3.8, 3.1, 2.6, 2.3]}}]}, "run_times": ["placing of the adsorbate's starts, by geometry alone: 4 s on 4 vCPUs (AMD EPYC).", "relaxations with a learned potential, and not DFT, 2 runs (147 atoms): 3 to 30 s each on one shared H100.", "anneals by molecular dynamics, and relaxations with a learned potential, and not DFT, 2 runs (144 to 147 atoms): 45 to 65 s each on one shared H100.", "search for poses with the learned potential PET-MAD-S 1.6.0 and D3 (147 atoms): 1,065 s on 16 vCPUs (Intel Xeon).", "r²SCAN+rVV10 relaxation, with the learned potential PET-MAD choosing the steps, 10 runs (132 to 147 atoms): 37 to 200 s each on 16 vCPUs (AMD EPYC, Intel Xeon).", "r²SCAN+rVV10 single point, with a search for lower electronic states, 10 runs (132 to 147 atoms): 45 to 190 s each on 16 vCPUs (AMD EPYC, Intel Xeon).", "r²SCAN+rVV10 relaxation of a molecule in the DFT code, with the learned potential PET-MAD choosing the steps, 2 runs (3 to 15 atoms): 20 to 25 s each on 8 vCPUs (AMD EPYC, Intel Xeon).", "r²SCAN+rVV10 single point of a molecule in the DFT code, with a search for lower electronic states, 2 runs (3 to 15 atoms): 13 to 36 s each on 8 vCPUs (AMD EPYC).", "search for the step's paths with the learned potential PET-MAD and D3(BJ) (147 atoms): 3,650 s on 16 vCPUs (Intel Xeon).", "first guesses at the step's saddles with the learned potential PET-MAD and D3(BJ) (147 atoms): 898 s on 16 vCPUs (AMD EPYC).", "searches for saddles and their ends with a learned potential, and not DFT, 3 runs (147 atoms): 66 to 546 s each on one shared H100.", "turning groups about their bonds, with no energies: 4 s on 4 vCPUs (Intel Xeon).", "checks of the proposed structures with the learned potential PET-MAD and D3(BJ) (147 atoms): 337 s on 8 vCPUs (AMD EPYC).", "r²SCAN+rVV10 search for saddles and their ends in the DFT code, with the learned potential PET-MAD choosing the steps (147 atoms): 1,020 s on 32 vCPUs (AMD EPYC).", "rev-vdW-DF2 single point of a molecule in the DFT code, with a search for lower electronic states, 2 runs (3 to 15 atoms): 10 to 18 s each on 8 vCPUs (AMD EPYC).", "optB88-vdW single point of a molecule in the DFT code, with a search for lower electronic states, 2 runs (3 to 15 atoms): 10 to 18 s each on 8 vCPUs (AMD EPYC).", "HSE06-D3(BJ) single point of a molecule in the DFT code, with a search for lower electronic states, 2 runs (3 to 15 atoms): 10 to 21 s each on 8 vCPUs (AMD EPYC).", "ωB97M-V single point of a molecule in the DFT code, with a search for lower electronic states, 2 runs (3 to 15 atoms): 30 to 61 s each on 8 vCPUs (AMD EPYC).", "rev-vdW-DF2 single point, with a search for lower electronic states, 2 runs (132 to 147 atoms): 31 to 134 s each on 16 vCPUs (AMD EPYC, Intel Xeon).", "optB88-vdW single point, with a search for lower electronic states, 2 runs (132 to 147 atoms): 33 to 49 s each on 16 vCPUs (AMD EPYC).", "HSE06-D3(BJ) single point, with a search for lower electronic states, 2 runs (132 to 147 atoms): 134 to 146 s each on 16 vCPUs (AMD EPYC).", "ωB97M-V single point, with a search for lower electronic states, 2 runs (132 to 147 atoms): 580 to 999 s each on 16 vCPUs (Intel Xeon).", "rev-vdW-DF2 single points on 5 structures in the DFT code, with a search for lower electronic states (147 atoms): 174 s on 16 vCPUs (AMD EPYC).", "optB88-vdW single points on 5 structures in the DFT code, with a search for lower electronic states (147 atoms): 194 s on 16 vCPUs (AMD EPYC).", "HSE06-D3(BJ) single points on 5 structures in the DFT code, with a search for lower electronic states (147 atoms): 1,699 s on 16 vCPUs (Intel Xeon).", "ωB97M-V single points on 5 structures in the DFT code, with a search for lower electronic states (147 atoms): 2,277 s on 16 vCPUs (AMD EPYC).", "r²SCAN+rVV10 force constants by finite differences in the DFT code, 11 runs (132 to 147 atoms): 153 to 1,584 s each on 16 vCPUs (AMD EPYC, Intel Xeon).", "r²SCAN+rVV10 force constants by finite differences in the DFT code, 2 runs (3 to 15 atoms): 42 to 478 s each on 8 vCPUs (AMD EPYC)."]}